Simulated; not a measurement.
{"film": "amorphous In–Ga–Zn oxide (In:Ga:Zn = 4:2:3)", "defect": "an oxygen vacancy", "method": "Plane-wave PAW DFT in VASP 6.6.1, with the potentials In_d, Ga_d_GW, Zn, O and H, at 450 eV, in a periodic amorphous cell of about 72 metal atoms, made self-consistent at the one k-point (¼, ¼, ¼). Each run begins with a rough one in PBEsol, which in a charged cell gives a BRMIX warning, as it starts from neutral atoms. Every run is a single point at a structure that r²SCAN relaxed in our DFT code, in a cell that a learned potential had quenched. A defect's structure is a minimum from a search about one site. It needn't be the lowest there, nor its charge the stable one. The cell has one defect for about 100 O, and a uniform background cancels any charge. Its O are matched to the perfect film's by the least movement, which also names any vacant site, and a distance from the defect is from the nearest of that site and its H. The O K edge is the absorption of X-rays by one O's 1s electron, in the dipole approximation, as the mean of three polarisations. The cell is made self-consistent, without spin, with a whole 1s electron or half of one taken from that O and from the cell, in the meta-GGA r²SCAN or LAK. With that density held, the empty levels are found at four special k-points. A line's energy is its level, plus the cost in total energy of the whole hole in the same functional, plus one constant for each method, which puts crystalline ZnO's highest peak at 537.6 eV, the median of seven published spectra, which span 1.1 eV. Lines are Gaussians, 1 eV wide at half height, and there are no vibrations or excitations of a second electron. Everything is for 528 to 548 eV. The edge is where the cross-section first reaches 0.25 Mb, the mean energy is weighted by it, and a peak is a maximum that stands out by 3% of the highest. An initial-state shift is the depth of r²SCAN's 1s level with no hole, less the mean in the perfect cell. For that, the levels of the half of the atoms that lie furthest from the defect are aligned with the perfect cell's. The O is the hydroxyl's, or at a vacancy the one within 4 Å whose level the vacancy changes most, up or down. It's compared with the O at the same site of the perfect film. A film's spectrum would be the mean over all its O. In, Ga and Zn count as bonded to O within 2.65, 2.35 and 2.5 Å, and to H within 2.45, 2.2 and 2.25, and H to O within 1.3.", "film's_making": "The film is modelled by 6 cubic, periodic and stoichiometric cells of 168 atoms, with no surface and no hydrogen of their own. A learned potential cooled each from a melt, at 10 K/ps from 1,900 to 700 K, at no pressure. 2 more of this film's cells were dropped for beginning to crystallise. r²SCAN relaxed the cells to zero pressure, though a cube keeps a shear stress of about 1 GPa, and aged them: it put a vacancy (neutral, and +2) or a proton at each O, or a hydride beside each metal atom, relaxed, undid that and relaxed again, and kept any form that was over 0.04 eV lower with no O–O or metal–metal bond. A wider search can still find lower ones. A sputtered or ALD film isn't made so, and its structure may differ.", "known_errors": "At three sites in r²SCAN with a whole hole, a 3×3×3 mesh in place of the four k-points changed the cross-section by 1% on average, and moved the edge and peaks by at most 0.1 eV, though a faint peak can come or go. No larger cell was tried, and no second code has repeated a spectrum.", "lab_check": "Six measured peaks of crystalline β-Ga₂O₃, In₂O₃ and Mg(OH)₂ were compared with our nearest ones. On the scale that we had fixed beforehand, from the highest peaks of ZnO and MgO, r²SCAN's with a whole hole were 1.0 eV off on average, or 30% of the peaks' spacing, which misses our bar of 15%. That matched different peaks of MgO, so after seeing the spectra we set the scale here on ZnO alone. On it the miss is 0.5 eV (15%) with a whole hole in either functional, which is no fresh test. Half a hole does as well on the oxides, but gives no separate first peak in the hydroxide. The heights weren't checked, and we found no measured spectrum of a film like these or of a defect.", "series": "O K edges: oxygen vacancies in amorphous In–Ga–Zn oxide (In:Ga:Zn = 4:2:3)", "cell": {"name": "cell 6, site 136", "atoms_with_no_defect": "In32 Ga16 Zn24 O96", "side_Å": 13.03, "film's_density_g/cm³": 6.04}, "charge": "0", "metals_about_the_vacant_site_in_the_perfect_film": "InGaZn", "atoms_within_4_Å_of_the_defect_or_described_below,_by_their_numbers_in_this_cell,_xyz_in_Å": "the vacant site: 0.00 0.00 0.00; Ga 44: -1.43 0.35 0.28; In 0: 1.08 0.37 1.25; Zn 71: 0.54 -1.39 -1.75; O 115: -2.37 -0.91 -0.70; O 106: 1.18 1.48 -1.88; O 142: -1.93 2.00 -0.50; O 113: -0.16 -2.76 -0.63; O 109: 2.09 -1.62 1.41; O 140: 2.82 1.25 0.51; O 91: -2.62 0.64 1.73; In 31: -0.18 2.99 -1.17; O 79: 2.46 -1.27 -1.80; Zn 60: 0.85 -3.08 1.16; O 162: -0.03 2.16 2.63; In 19: -2.19 -2.80 0.18; O 94: -0.18 -0.96 -3.47; O 138: 1.91 0.38 3.22; In 28: 3.23 1.19 -1.59", "O": "atom 79", "is": "the most changed O within 4 Å", "neighbours_(and_how_many_O_each_metal_has)": "Zn at 1.92 Å (3 O), Ga at 2.10 Å (5 O), In at 2.10 Å (5 O), In at 2.58 Å (6 O)", "from_the_defect_Å": 3.3, "in_the_perfect_film": "Zn at 1.95 Å (4 O), Ga at 1.97 Å (5 O), In at 2.07 Å (5 O)", "moved_from_there_Å": 0.24, "initial-state_shift_in_r²SCAN_eV": 0.18, "of_which_the_change_from_the_perfect_film_eV": 0.39, "absorption_in_the_perfect_film": {"cross-section_in_Mb_at_every_0.5_eV_from_528_eV": {"r²SCAN, whole hole": "0.00 0.00 0.00 0.00 0.01 0.05 0.13 0.25 0.44 0.66 0.75 0.78 0.79 0.77 0.79 0.81 0.77 0.70 0.60 0.56 0.59 0.54 0.53 0.64 0.79 0.84 0.71 0.60 0.53 0.42 0.34 0.29 0.27 0.29 0.33 0.35 0.35 0.37 0.36 0.35 0.34", "r²SCAN, half a hole": "0.00 0.00 0.00 0.01 0.04 0.09 0.17 0.30 0.50 0.66 0.73 0.78 0.78 0.78 0.87 0.95 0.93 0.78 0.68 0.70 0.65 0.59 0.63 0.78 1.01 1.04 0.92 0.84 0.68 0.54 0.42 0.35 0.35 0.38 0.39 0.39 0.42 0.42 0.40 0.38 0.37", "LAK, whole hole": "0.00 0.00 0.00 0.00 0.02 0.06 0.14 0.25 0.45 0.66 0.73 0.77 0.78 0.75 0.78 0.80 0.76 0.66 0.56 0.55 0.58 0.53 0.51 0.60 0.74 0.80 0.69 0.58 0.51 0.41 0.34 0.29 0.27 0.30 0.34 0.34 0.35 0.36 0.35 0.34 0.33"}, "peaks_in_eV_(and_Mb)": {"r²SCAN, whole hole": "535.4 (0.82), 538.0 (0.59), 540.4 (0.85), 546.6 (0.37)", "r²SCAN, half a hole": "535.7 (0.96), 540.3 (1.06), 546.3 (0.42)", "LAK, whole hole": "533.8 (0.78), 535.4 (0.81), 537.9 (0.58), 540.4 (0.80), 546.6 (0.36)"}, "edge_eV": {"r²SCAN, whole hole": 531.52, "r²SCAN, half a hole": 531.35, "LAK, whole hole": 531.49}, "mean_energy_eV": {"r²SCAN, whole hole": 538.51, "r²SCAN, half a hole": 538.7, "LAK, whole hole": 538.49}}, "absorption_with_the_defect": {"cross-section_in_Mb_at_every_0.5_eV_from_528_eV": {"r²SCAN, whole hole": "0.00 0.00 0.00 0.00 0.00 0.02 0.08 0.22 0.46 0.84 1.05 0.99 0.81 0.68 0.60 0.63 0.70 0.72 0.66 0.64 0.65 0.62 0.63 0.69 0.77 0.77 0.62 0.47 0.37 0.32 0.30 0.29 0.26 0.25 0.27 0.29 0.29 0.30 0.33 0.34 0.32", "r²SCAN, half a hole": "0.00 0.00 0.00 0.00 0.02 0.06 0.14 0.29 0.55 0.85 1.04 1.00 0.86 0.76 0.71 0.77 0.86 0.83 0.76 0.74 0.72 0.73 0.80 0.88 1.01 0.98 0.79 0.61 0.48 0.42 0.38 0.33 0.31 0.33 0.35 0.34 0.33 0.35 0.36 0.34 0.33", "LAK, whole hole": "0.00 0.00 0.00 0.00 0.00 0.03 0.10 0.24 0.51 0.87 1.01 0.92 0.78 0.66 0.59 0.64 0.71 0.71 0.63 0.60 0.62 0.59 0.60 0.66 0.72 0.73 0.60 0.46 0.37 0.31 0.30 0.29 0.26 0.26 0.28 0.29 0.29 0.29 0.32 0.33 0.32"}, "peaks_in_eV_(and_Mb)": {"r²SCAN, whole hole": "533.1 (1.06), 536.4 (0.73), 540.2 (0.79)", "r²SCAN, half a hole": "533.1 (1.05), 536.1 (0.87), 540.2 (1.03), 546.9 (0.36)", "LAK, whole hole": "533.0 (1.01), 536.2 (0.72), 540.3 (0.74)"}, "edge_eV": {"r²SCAN, whole hole": 531.58, "r²SCAN, half a hole": 531.39, "LAK, whole hole": 531.53}, "mean_energy_eV": {"r²SCAN, whole hole": 538.18, "r²SCAN, half a hole": 538.3, "LAK, whole hole": 538.15}}, "change_from_the_perfect_film_eV": {"edge": {"r²SCAN, whole hole": 0.07, "r²SCAN, half a hole": 0.04, "LAK, whole hole": 0.03}, "mean energy": {"r²SCAN, whole hole": -0.33, "r²SCAN, half a hole": -0.4, "LAK, whole hole": -0.34}}, "run_times": ["r²SCAN ground state, with core levels and field gradients, in VASP, 2 runs (167 to 168 atoms): 496 to 620 s each on 16 vCPUs (AMD EPYC).", "r²SCAN single point with a core hole, and its absorption at that density, in VASP, 2 runs (167 to 168 atoms): 2,355 to 3,006 s each on 16 vCPUs (AMD EPYC).", "r²SCAN single point with half a core hole, and its absorption at that density, in VASP, 2 runs (167 to 168 atoms): 1,912 to 3,027 s each on 16 vCPUs (AMD EPYC).", "LAK single point with a core hole, and its absorption at that density, in VASP, 2 runs (167 to 168 atoms): 3,034 to 3,137 s each on 16 vCPUs (AMD EPYC).", "LAK ground state, with core levels and field gradients, in VASP, 2 runs (167 to 168 atoms): 686 to 709 s each on 16 vCPUs (Intel Xeon)."]}